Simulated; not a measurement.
{"formula": "K2CdPdF6", "space_group": "Fm-3m", "property": "relaxed structure and formation energy", "method": {"name": "r²SCAN", "program": "dft", "known_error": "On oxides and halides in our tests, it missed measured formation enthalpies by 0.07 eV per atom and volumes by 1% on average. Its competing phases and elements may have used any of our builds. Put on one zero, their energies agreed within 0.13 meV per atom in nine of ten, but about one magnetic run in fifty ended in another state."}, "notes": ["A learned potential took the relaxation's first steps, and DFT finished it. No distortion of lower symmetry was looked for, except any that an order of spins or orbitals brings, so the crystal may be unstable against one.", "The hull is built from a list of measured and predicted phases of these elements, in the same method. Most of those were relaxed by a learned potential and then loosely by DFT, which in a few left the potential's cell as it was.", "In our tests the cohesive energies of 22 transition metals missed by 0.4 eV per atom on average, and a compound carries its elements' errors in proportion.", "The formation energy is relative to bcc K, hcp Cd, fcc Pd (ferromagnetic in r²SCAN, unlike the real metal; the moments lower that metal by about 10 meV per Pd atom) and F₂ molecules.", "Our list of phases has no other structure of this formula, so none was compared.", "Its gap is called direct or indirect in the zone of the magnetic cell, which is twice as large as the crystal's primitive cell and folds its bands.", "r²SCAN can choose the wrong magnetic order, or give one to a crystal that really has none."], "caution": "Some of these results are doubtful; see the notes after them.", "values": {"formation_energy_eV_per_atom": -2.379, "energy_above_hull_meV_per_atom": 40, "cohesive_energy_eV_per_atom": 3.59, "band_gap_eV": 1.61, "gap_is_direct": false, "least_direct_gap_eV": 1.79, "density_g_per_cm3": 4.18, "volume_Å3_per_atom": 16.31, "magnetic_order": "antiferromagnetic", "kind_of_order_is_decided_in_this_method": true, "net_moment_μB_per_formula_unit": 0.0, "dimensions_of_bonding": 3, "is_polar": false, "nearest_neighbours_Å": {"Pd–F": 2.15, "Cd–F": 2.19, "K–F": 3.07}, "neighbours": {"K": "12 F at 3.07 Å [KF₁₂ cuboctahedron]", "Cd": "6 F at 2.19 Å [CdF₆ octahedron]", "Pd": "6 F at 2.15 Å [PdF₆ octahedron]", "F": "1 Pd at 2.15 Å, 1 Cd at 2.19 Å (Pd–F–Cd 180°) and 4 K at 3.07 Å"}, "shortest_distances_of_other_pairs_Å": {"K–Cd": 3.76, "K–Pd": 3.76}, "lowest_mixture_of_other_formulas": [{"formula": "K2PdF4", "space_group": "C2/m", "share_of_atoms": 0.7, "formation_energy_eV_per_atom": -2.387, "structure_is_from": "the Materials Project"}, {"formula": "CdF2", "space_group": "Fm-3m", "share_of_atoms": 0.3, "formation_energy_eV_per_atom": -2.495, "structure_is_from": "the Materials Project"}], "energy_above_that_mixture_meV_per_atom": 40}, "structure": {"cell": {"a": 8.674}, "sites": [["K", "8c", 0.25, 0.25, 0.25], ["Cd", "4a", 0, 0, 0], ["Pd", "4b", 0.5, 0.5, 0.5], ["F", "24e", 0.252, 0, 0]], "relaxed_in": "r²SCAN", "before_relaxation": {"source": "a calculated one from the Alexandria database", "space_group": "Fm-3m", "cell": {"a": 8.822}, "sites": [["K", "8c", 0.25, 0.25, 0.25], ["Cd", "4a", 0, 0, 0], ["Pd", "4b", 0.5, 0.5, 0.5], ["F", "24e", 0.2523, 0, 0]]}}, "notes_on_the_results": {"notes": ["Through its 6 F, Cd shares corners with 6 Pd. Through its 6 F, Pd shares corners with 6 Cd. That count leaves out K.", "Without a U, the gap in r²SCAN of a compound with moments on an open d shell can be several times too narrow."]}, "run_times": {"relaxation_and_ground_state": ["The learned potential PET-MAD, first guess at the structure, which DFT may not use (10 atoms): 12 s on 4 vCPUs (Intel Xeon).", "r²SCAN single point, 7 runs: from 4 s (10 atoms, 4×4×4 k-mesh, light settings) to 13 s (20 atoms, 32 k-points, spin-polarised, light settings) on 4 vCPUs (Intel Xeon), summing to 58 s.", "r²SCAN single point (20 atoms, 108 k-points, spin-polarised): 8 s on 16 vCPUs (Intel Xeon).", "r²SCAN relaxation (10 atoms, 4×4×4 k-mesh, spin-polarised, 5 steps): 11 s on 4 vCPUs (Intel Xeon).", "r²SCAN single point with band energies, 2 runs (20 atoms, 108 k-points, spin-polarised): 18 s (bands at 13 k-points) and 19 s (bands at 44 k-points) on 16 vCPUs (Intel Xeon).", "Together these used 17 vCPU-minutes."]}}